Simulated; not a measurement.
{"formula": "GdBiO2Br2", "space_group": "P4mm", "property": "refractive index and optical absorption", "method": {"name": "r²SCAN+rVV10 by independent particles, moved to HSE06's gap, without excitons, local fields, phonons or spin–orbit coupling", "program": "dft", "known_error": "We have no test on magnets, and in our tests on 54 other crystals with direct gaps over 1.2 eV, it missed the refractive index measured below the gap by 3% on average."}, "notes": ["Spin–orbit coupling, which is left out, narrows the band gap by an estimated 0.43 eV, and may move the onsets by as much. A solar cell's efficiency could be far from this one.", "The onsets share the error of HSE06's gap. In our tests on 56 compounds of Tl, Pb or Bi, HSE06 without spin–orbit coupling missed the measured gap by 0.5 eV on average, and was usually too wide.", "The remaining notes are on the crystal's structure and ground state.", "Without spin–orbit coupling, a wide gap in r²SCAN+rVV10 of an oxide of Bi is typically within about 10% of the measured edge of absorption.", "With spin–orbit coupling a gap in r²SCAN+rVV10 is usually too narrow, so it needn't be nearer the real one than the gap without.", "r²SCAN+rVV10 can choose the wrong magnetic order, or give one to a crystal that really has none."], "caution": "The crystal's structure or ground state is in some doubt; see the notes after the results.", "values": {"refractive_index_at_long_wavelengths": 2.27, "electronic_permittivity": 5.14, "refractive_index_at_589_nm": 2.35, "refractive_index_at_589_nm_by_polarisation": {"across c": 2.4, "along c": 2.26}, "birefringence_at_long_wavelengths": 0.124, "birefringence_at_589_nm": 0.137, "abbe_number": 21, "onset_of_direct_absorption_at_1_per_μm_eV": 3.83, "onset_above_band_gap_eV": 0.5, "onset_of_direct_absorption_at_10_per_μm_eV": 4.54, "direct_absorption_at_589_nm_per_μm": 0, "efficiency_of_an_ideal_solar_cell_0.5_μm_thick_by_direct_absorption_percent": 0.3}, "structure": {"cell": {"a": 3.905, "c": 8.024}, "sites": [["Gd", "1a", 0, 0, 0], ["Bi", "1b", 0.5, 0.5, 0.3], ["O", "2c", 0.5, 0, 0.1478], ["Br", "1a", 0, 0, 0.5027], ["Br", "1b", 0.5, 0.5, 0.8128]], "relaxed_in": "r²SCAN+rVV10", "starting_structure": "a calculated one, made by putting other elements into a structure from the Materials Project or the Crystallography Open Database and relaxing it with the learned potential PET-OMat"}, "ground_state": {"method": "r²SCAN+rVV10", "program": "dft", "energy_above_hull_meV_per_atom": 3, "magnetic_order": "antiferromagnetic"}, "notes_on_the_results": {"notes": ["Every transition is moved up by 0.59 eV, which makes the least direct gap 3.69 eV, as in HSE06. The band gap in HSE06 is 3.33 eV, and without phonons nothing is absorbed between the two.", "The transition across r²SCAN+rVV10's least direct gap is allowed: its Kane energy 2|p|²/m is 1.92 eV, as a mean over polarisations (0.00 across c and 5.8 along c).", "Some polarisation reaches 1 per μm at 3.70 eV, and at 4.00 eV all of them do, a spread of 0.29 eV. By axis, it is first reached at 4.00 eV across c and 3.70 eV along c.", "Up to 11 eV, the mean ε₂, smoothed by 0.1 eV, has peaks of 6.2 at 5.3 eV and 9.6 at 6.4 eV.", "In a magnet one shift for all transitions is crude, and those within an ion's own shell, which colour many such crystals, are missing. Local fields would lower the index and the absorption most for light polarised perpendicular to its layers. In our tests on four layered semiconductors, that index less the one within the layers was 0.2 to 0.6 too high, so a large birefringence may be half the real one, and a small one many times too small or of the wrong sign. If p, d or f levels of Bi form a band edge, spin–orbit coupling mixes them, which can shrink the spread between polarisations. r²SCAN+rVV10 misplaces the f levels of Gd, so the transitions from or to them are unreliable.", "The remaining notes are on the crystal's structure and ground state.", "The crystal's relaxation moved far from the starting structure."]}, "run_times": {"this_property": ["HSE06 single point with band energies (12 atoms, 32 k-points, bands at 1 k-point, spin-polarised): 16 s on 16 vCPUs (AMD EPYC).", "r²SCAN+rVV10 single point with independent-particle optics (12 atoms, 150 k-points, 75-point k-mesh for the optics, 131 bands, k·p interpolation between the k-points, spin-polarised): 78 s on 4 vCPUs (AMD EPYC).", "r²SCAN+rVV10 single point with independent-particle optics (12 atoms, 150 k-points, 1 k-point for the optics, 47 empty bands, spin-polarised): 51 s on 4 vCPUs (AMD EPYC).", "Together these used 13 vCPU-minutes."]}}